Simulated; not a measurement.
{"formula": "Y3Cu3Sb4", "space_group": "I-43d", "property": "Seebeck coefficient against doping and temperature", "of": {"carriers": "holes"}, "method": {"name": "Boltzmann equation at a constant relaxation time, on HSE06's bands with spin–orbit coupling, as our own script fitted them to its levels and r²SCAN's", "program": "The DFT code and BoltzTraP2 26.3.1", "known_error": "In our tests on 16 doped crystals with gaps under 1 eV in r²SCAN, it missed 66 measured coefficients by 20 μV/K in the median, and nine in ten by under 70."}, "notes": ["BoltzTraP2 interpolated the bands from 60 k-points that symmetry leaves distinct, and misses further points near the edges by about 1 meV.", "The undoped values hang on the gap, and the coefficient above all on the assumption that electrons and holes have the same relaxation time. At 300 K they hold only for a perfect crystal, since a real one's defects can outnumber so few carriers. At 300 K the coefficient can be tens of μV/K off, since the sums count no state over 18 kT from the Fermi level.", "Each mass is that of one parabolic band with as many holes and the same conductivity or Seebeck coefficient. Those are of the holes alone, and count the undoped crystal's own among them.", "While one sign of carrier conducts, the coefficient depends on how the relaxation time changes with energy, and not on its length. The second set of values has scattering in proportion to the density of states, which in doped crystals missed measurements by more, nearly always falling short, and sometimes had the wrong sign.", "The highest power factor is sought among the dopings of 10¹⁷ to 10²¹ per cm³ that give the coefficient the carriers' own sign, and leave the Fermi level within 0.5 eV of the gap.", "Doping only moves the Fermi level in the static crystal's bands, which is crude at 10²¹ per cm³. Phonon drag and polarons are left out, and whether the crystal can be so doped or so heated isn't calculated."], "caution": "Some of these results are doubtful; see the notes after them.", "structure": {"cell": {"a": 9.569}, "sites": [["Y", "12a", 0.375, 0, 0.25], ["Cu", "12b", 0.875, 0, 0.25], ["Sb", "16c", 0.0782, 0.0782, 0.0782]], "relaxed_in": "r²SCAN", "starting_structure": "a calculated one from the Materials Project"}, "values": {"net_doping_per_cm3": [1e+18, 1e+19, 1e+20, 1e+21], "seebeck_coefficient_microvolt_per_K": {"300 K": [532, 336, 155, 46], "600 K": [302, 424, 238, 85], "900 K": [-89, 238, 284, 112]}, "seebeck_coefficient_with_scattering_by_density_of_states_microvolt_per_K": {"300 K": [470, 275, 111, 31], "600 K": [-220, 351, 198, 59], "900 K": [-281, -132, 227, 79]}, "conductivity_over_relaxation_time_1e18_per_ohm_m_s": {"300 K": [0.045, 0.44, 3.8, 29], "600 K": [0.053, 0.35, 3.3, 29], "900 K": [0.43, 0.48, 3.1, 28]}, "undoped_seebeck_coefficient_microvolt_per_K": {"300 K": -340, "600 K": -200, "900 K": -130}, "undoped_seebeck_coefficient_with_scattering_by_density_of_states_microvolt_per_K": {"300 K": -801, "600 K": -423, "900 K": -285}, "undoped_conductivity_over_relaxation_time_1e18_per_ohm_m_s": {"300 K": 0.00014, "600 K": 0.052, "900 K": 0.44}, "undoped_carriers_of_each_sign_per_cm3": {"300 K": 960000000000000.0, "600 K": 4.1e+17, "900 K": 4.1e+18}, "fermi_level_below_the_valence_band_top_eV": {"300 K": [-0.1, -0.04, 0.03, 0.22], "600 K": [-0.25, -0.14, -0.01, 0.21], "900 K": [-0.32, -0.25, -0.07, 0.2]}, "conductivity_mass_in_electron_masses": {"300 K": [0.62, 0.63, 0.73, 0.97], "600 K": [0.81, 0.81, 0.85, 0.98], "900 K": [0.89, 0.89, 0.91, 1.0]}, "seebeck_mass_in_electron_masses": {"300 K": [1.3, 1.4, 1.4, 1.5], "600 K": [1.4, 1.4, 1.4, 1.5], "900 K": [1.4, 1.4, 1.4, 1.4]}, "highest_power_factor_over_relaxation_time_1e10_W_per_m_K2_s": {"300 K": 9.2, "600 K": 23, "900 K": 38}, "doping_at_that_power_factor_per_cm3": {"300 K": 9e+19, "600 K": 4e+20, "900 K": 6e+20}, "seebeck_coefficient_at_that_power_factor_microvolt_per_K": {"300 K": 163, "600 K": 138, "900 K": 150}, "gap_of_these_bands_eV": 0.51}, "ground_state": {"method": "r²SCAN", "program": "dft", "energy_above_hull_meV_per_atom": 8, "magnetic_order": "none"}, "notes_on_the_results": {"notes": ["The bands are r²SCAN's, corrected by a fit to HSE06's own levels at 33 k-points. Near the edges the fit misses a point that is left out of it by about 4 meV, on average.", "The bands have a gap of 0.51 eV, against a gap of 0.34 eV in r²SCAN with spin–orbit coupling. HSE06 was made self-consistent on a thin k-mesh, which can widen a narrow gap by about 0.05 eV.", "Within 0.3 eV of their top, the valence bands have maxima at a point near k = (0.23, 0, 0) (6 valleys). Here k is in the reciprocal axes of the conventional cell. Valleys with a barrier of under 15 meV between them count as one.", "The undoped crystal's own electrons and holes change the coefficient by 10 μV/K or more up to 10¹⁸ per cm³ at 600 K and up to 10¹⁹ at 900 K, and the second set's often at heavier doping and lower temperature too. Those values, of which some even have their sign reversed, hang on the gap, and on giving electrons and holes the same relaxation time.", "The remaining notes are on the crystal's structure and ground state.", "In r²SCAN, a gap as narrow as this crystal's is often half the real one, or less."]}, "run_times": {"this_property": ["r²SCAN+SOC single point with band energies, 5 runs (20 atoms, 4×4×4 k-mesh): from 43 s (bands at 21 k-points) to 94 s (bands at 46 k-points) on 16 vCPUs, summing to 4.6 min.", "Gaussian-process model of a hybrid's correction to the bands, 3 runs: 1 s each on 4 vCPUs (AMD EPYC), summing to 3 s.", "HSE06+SOC single point with band energies, 5 runs (20 atoms, 2×2×2 k-mesh, bands at 6 k-points, light settings): 5.3 to 9.0 min each on 32 vCPUs (Intel Xeon), summing to 32 min.", "BoltzTraP2, band interpolation and Boltzmann transport (20 atoms, 22 bands, 60 irreducible k-points): 4 s on 4 vCPUs (AMD EPYC).", "BoltzTraP2, band interpolation and search for valleys (20 atoms, 22 bands, 60 irreducible k-points): 2 s on 4 vCPUs (AMD EPYC).", "Together these used 18 vCPU-hours."]}}